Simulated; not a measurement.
{"formula": "Ag2Mo2O7", "space_group": "P-1", "property": "vacancy", "of": {"defect": "Mo vacancy", "site": ["Mo", "2i", 0.3293, 0.3247, 0.7472], "charge": 0}, "method": {"name": "r²SCAN supercell, relaxed in a fixed cell", "program": "dft", "known_error": "In 25 pure metals the vacancy's energy was 0.3 eV from the measured one on average and up to 1.1 eV off, and five vacancies other than O's in compounds with a gap were 0.2 to 1.1 eV too low; no alloy or metallic compound was checked, and of magnetic compounds only two oxides, whose O vacancies were 0.3 and 0.9 eV too high."}, "notes": ["Those differ slightly, which adds to the error of any difference between the runs, and can by itself fail a check.", "It is in a supercell of 88 atoms that repeats every 10.0 Å.", "In the compound the chemical potential of Mo is at most its element's, and wherever it is lower, the vacancy costs less by as much.", "Only the neutral defect was calculated, though in a crystal with a gap a charged one may cost less.", "An element's sites are numbered in the order in which the structure lists them.", "The remaining notes are on the crystal's structure and ground state.", "r²SCAN puts Cu's and Ag's filled d levels too high, so such a compound's gap is typically 0.8 to 1.5 eV too narrow, and can close."], "caution": "Some of these results are doubtful; see the notes after them.", "values": {"formation_energy_with_its_atom_put_in_its_element_eV": 10.27, "element_as": "bcc Mo (space group Im-3m)", "change_of_net_moment_muB": 0.0}, "structure": {"cell": {"a": 6.07, "b": 7.523, "c": 7.672, "alpha": 111.51, "beta": 92.5, "gamma": 113.14}, "sites": [["Ag", "2i", 0.2061, 0.2135, 0.2255], ["Ag", "2i", 0.2266, 0.7286, 0.5428], ["Mo", "2i", 0.2408, 0.7295, 0.0433], ["Mo", "2i", 0.3293, 0.3247, 0.7472], ["O", "2i", 0.075, 0.3789, 0.8928], ["O", "2i", 0.1388, 0.7502, 0.8383], ["O", "2i", 0.1669, 0.0537, 0.6667], ["O", "2i", 0.2501, 0.3902, 0.5647], ["O", "2i", 0.3571, 0.6409, 0.2682], ["O", "2i", 0.374, 0.9904, 0.2174], ["O", "2i", 0.4955, 0.3347, 0.0329]], "relaxed_in": "r²SCAN", "starting_structure": "a measured one from the Crystallography Open Database"}, "ground_state": {"method": "r²SCAN", "program": "dft", "energy_above_hull_meV_per_atom": 0, "magnetic_order": "none"}, "notes_on_the_results": {"notes": ["Of the sites that DFT relaxed, the cheapest is Mo2. With no atom moved, it would take 19.21 eV in a run without spin, and perhaps far less with spin.", "Relaxing moves the nearest atoms: 4 O by between 0.82 Å inwards and 0.02 Å outwards. That counts only the distance from the site, and the whole move is up to 1.73 Å. The distances that shorten by 0.4 Å or more, to under 3.6 Å, are 2 O–O from 2.78 to 1.33 Å, 1 Ag–O from 3.26 to 2.84 Å, 1 Ag–O from 4.07 to 2.99 Å, 1 Ag–O from 5.05 to 3.10 Å, 1 Ag–O from 3.97 to 3.10 Å, 1 O–O from 2.79 to 2.21 Å and 3 more, which may include new bonds.", "The crystal's gap in r²SCAN is 2.03 eV, and the vacancy leaves 2.0 empty states about 0.3 eV above the valence band.", "Many real oxides, nitrides and halides trap a hole on one or two anions beside a cation's vacancy, and a functional without exact exchange tends to spread it. So such a vacancy's empty levels may lie much deeper in the gap, and nothing here shows that it is a shallow acceptor.", "A learned potential (PET-OMat) gave DFT its first guess. It also pushed the atoms around this vacancy to look for other minima, and the lowest that it reached in that way led DFT to a higher form. Ten further starting structures for DFT, on one of the sites, had a new bond or two between the vacancy's anions, or one anion moved into the empty site. One of the second kind gave the lowest form. Such a starting structure might lower another site too. Also relaxed: Mo2 from a starting structure with bonded anions, 0.06 eV higher (its largest move is O's 2.55 Å and its shortest new contact is O–O at 1.22 Å); Mo2 from a pushed guess, 0.16 eV higher (its largest move is O's 2.03 Å and its shortest new contact is O–O at 1.27 Å); Mo2 from a starting structure with bonded anions, 0.48 eV higher (its largest move is Ag's 1.52 Å and its shortest new contact is O–O at 1.27 Å); Mo2 from a starting structure with an anion in the empty site, 0.60 eV higher; Mo2 from a starting structure with bonded anions, 0.67 eV higher; Mo2 from a starting structure with bonded anions, 0.89 eV higher; Mo2 from a starting structure with bonded anions, 1.77 eV higher; Mo2 from the undistorted crystal, 1.78 eV higher; Mo2 from a starting structure with an anion in the empty site, 2.44 eV higher. A further site was relaxed only with that potential, which puts Mo1 higher, though it can misrank them."]}, "run_times": {"this_property": ["The learned potential PET-OMat, relaxations of a supercell with a vacancy (87 atoms, 2 defect positions): 4.7 min on 16 vCPUs (AMD EPYC).", "r²SCAN relaxation in a fixed cell, 19 runs (8 k-points): from 76 s (88 atoms, 8 steps) to 11 min (87 atoms, spin-polarised, 16 steps) on 16 vCPUs, summing to 81 min.", "r²SCAN single point, 29 runs (87 atoms): from 58 s to 6.2 min (both of those: 8 k-points, spin-polarised) on 16 vCPUs, summing to 67 min.", "r²SCAN single point, 2 runs (22 atoms): 9 s (32 k-points) and 26 s (72 k-points) on 4 vCPUs.", "r²SCAN single point, 3 runs (87 atoms, 8 k-points, spin-polarised): 4.6 to 7.0 min each on 16 vCPUs (Intel Xeon), summing to 17 min.", "r²SCAN single point, 2 runs (87 atoms, 8 k-points, spin-polarised): 8.3 to 23 min each on 32 vCPUs (Intel Xeon).", "r²SCAN single point, with its SCF unconverged (87 atoms, 8 k-points, spin-polarised): 43 min on 16 vCPUs (Intel Xeon).", "Together these used 74 vCPU-hours.", "Its runs, timed or not, include those on the perfect crystal, but not any shared ones behind its element's energy."]}}